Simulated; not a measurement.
{"formula": "Hf2NbZn3", "space_group": "P4/mmm", "property": "electric field gradients and quadrupole couplings", "method": {"name": "r²SCAN", "program": "dft", "known_error": "In our tests on 74 crystals, none a known magnet or with a U, 83 quadrupole couplings lay typically 10% from the measured ones, but small ones can be far off, and in four salts with nearly degenerate d orbitals Fe's Mössbauer splittings were mostly 1.6 to 3 times too large."}, "notes": ["The gradients are for atoms at rest. Vzz is the tensor's principal value of largest size. A coupling is the size of eQVzz/h, for the isotope's tabulated quadrupole moment Q (Stone, IAEA, INDC(NDS)-0833, 2021). A site's number counts its element's sites in the structure's order.", "Spin–orbit coupling is left out, which can move the gradients at and beside Hf. In our tests it moved some heavy elements' by next to nothing, and Bi's in Bi₂Se₃ by over half.", "The gradients are those of the magnetic state, whose order, uneven filling of the orbitals or slight distortion can give a site a gradient or an asymmetry that the structure's symmetry forbids. Where it makes a site's atoms differ, the largest is given. An NQR line leaves out the hyperfine field of that order, which would split it."], "caution": "Some of these results are doubtful; see the notes after them.", "values": {"sites": {"Hf": {"Vzz_1e21_V_per_m2": -3.74, "asymmetry": 0.0, "isotope": "177Hf", "quadrupole_coupling_size_MHz": 304, "highest_NQR_line_MHz": 65.2}, "Nb": {"Vzz_1e21_V_per_m2": -0.76, "asymmetry": 0.0, "Vzz_axis": "along c (towards a neighbouring Hf)", "isotope": "93Nb", "quadrupole_coupling_size_MHz": 5.85, "highest_NQR_line_MHz": 0.975}, "Zn1": {"Vzz_1e21_V_per_m2": -0.1, "asymmetry": 0.0, "isotope": "67Zn", "quadrupole_coupling_size_MHz": 0.283, "highest_NQR_line_MHz": 0.085}, "Zn2": {"Vzz_1e21_V_per_m2": 0.36, "asymmetry": 0.0, "isotope": "67Zn", "quadrupole_coupling_size_MHz": 1.07, "highest_NQR_line_MHz": 0.322}}}, "structure": {"cell": {"a": 3.351, "c": 9.142}, "sites": [["Hf", "2g", 0, 0, 0.3263], ["Nb", "1a", 0, 0, 0], ["Zn", "1d", 0.5, 0.5, 0.5], ["Zn", "2h", 0.5, 0.5, 0.1571]], "relaxed_in": "r²SCAN", "starting_structure": "a calculated one from the Alexandria database"}, "ground_state": {"method": "r²SCAN", "program": "dft", "energy_above_hull_meV_per_atom": 90, "magnetic_order": "antiferromagnetic"}, "notes_on_the_results": {"notes": ["By Löwdin's projections, Nb's d orbitals hold 4.80 electrons, and dxy + dx²−y² − (dxz + dyz)/2 − dz² is −0.23, with z along the axis of Vzz. These counts move charge from anions to cations, so they compare only between sites with like neighbours, and to about 0.03 electron. A positive imbalance makes Vzz more positive, but uneven p orbitals, which aren't counted, often outweigh it.", "At Hf, Zn1 and Zn2, a coarser mesh of k-points may change the gradient by up to a quarter, or by 0.04 × 10²¹ V/m² where it is small.", "The remaining notes are on the crystal's structure and ground state.", "Only some starts reach its moments, and DFT often gives such a metal moments that the real one lacks, so this one's may not be real."]}, "run_times": {"this_property": ["r²SCAN single point with electric field gradients, 2 runs (12 atoms, spin-polarised): 46 s (512 k-points) and 59 s (1,125 k-points) on 16 vCPUs (Intel Xeon).", "r²SCAN single point (12 atoms, 512 k-points, spin-polarised): 48 s on 16 vCPUs (Intel Xeon).", "Together these used 41 vCPU-minutes."]}}